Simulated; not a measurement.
{"property": "core-level binding energies and their shifts (XPS)", "surface": "amorphous Al₂O₃ with 7.2 OH per nm²", "species": "N (nitrogen atom), after a reaction on the surface. It has become NH (with H from the slab, bonded to the surface's O). Within the slab 1 O–H bond opened.", "structure_from": "r²SCAN+rVV10 in our DFT code relaxed it, after a search with a learned potential. That search was for the whole adsorbate and met this product on the way, so other products may lie lower, and the barrier to it wasn't calculated. In that functional it lies at -2.18 eV from the clean slab and the free adsorbate.", "series": ["Core levels of the products of the adsorption of single atoms on amorphous Al₂O₃ with 7.2 OH per nm², changing the element", "Core levels of the products of the adsorption of NHx on amorphous Al₂O₃ with 7.2 OH per nm², changing the number of H", "Core levels of the products of the adsorption of N on hydroxylated amorphous oxides, changing the oxide", "Core levels of the products of the adsorption of N on hydroxylated Al₂O₃, changing its form and face", "Core levels of the products of the adsorption of N on amorphous Al₂O₃, changing how the surface is ended"], "slab": "The slab was cut from a glass that the learned potential PET-MAD-S 1.6 quenched from the melt, and that r²SCAN+rVV10 relaxed to zero stress. Its lower part is held, and carries three split water molecules. That potential placed the water, and annealed the slab, and r²SCAN+rVV10 then chose among several forms. Here its cell has 36 Al, 61 O, 14 H and N in all, on 1.11 nm², which makes 0.90 of the added species per nm². This is one patch of 1.1 nm² of one glass, whose sites differ from each other and from other patches'. The clean face is metastable, as a rearranged form of a slab of 111 atoms lies about 1.0 eV lower in r²SCAN+rVV10.", "definition": "A binding energy is the energy that takes one electron out of that atom's core shell, with the other electrons relaxed and the nuclei held, as in the main line of an X-ray photoelectron spectrum (XPS). It counts from the clean face's vacuum level, with the substrate's own lines held where they are on the clean face, as spectra are aligned in practice. A measured spectrum counts from the sample's Fermi level, and so lies several eV lower, so it's the distances between the lines here, the substrate's included, that compare with one. A shift is this line less the other, so that a positive one is a higher binding energy. Its initial-state part is the change in the depth of the shell's Kohn–Sham level without a hole, and its final-state part is the rest, which is negative where the hole is better screened. Satellites, multiplets and vibrations are left out.", "method": "Plane-wave PAW DFT in VASP 6.6.1, in r²SCAN, HSE06 and PBEsol, all on that one structure, with a cutoff of 450 eV, real-space projectors, Gaussian smearing of 0.05 eV, the Γ point, and the Coulomb kernel cut off across the vacuum. The PAW files are Al_GW, O, H and N_GW. Each energy is the difference of two self-consistent total energies, with and without the hole (ΔSCF). The hole is spherical and has no spin, and the rest of the core is frozen. The runs are spin-polarised, with the total moment held at 1 μB. The electron leaves the slab. Our own classical correction turns the thin slab, with a hole in every cell, into a thick solid with one hole. It treats the hole as a charge in a layered dielectric (after Komsa and Pasquarello, Phys. Rev. Lett. 110, 095505, 2013), whose permittivity is the slab's own answer to a field in r²SCAN. With a hole the bands' fillings are held, with few or no empty bands, so VASP's warnings of too few bands and of their order are expected. The energy is minimised until a step gains under 3 meV, or for at most 21 steps (twice, if those still gain over 30), in PBEsol from the ground state's orbitals, and then in each other functional from the last one's. That aims at the state which grows out of the ground state, though where the hole pulls an empty level down, electrons can drift into it. Charges are Bader's, from critic2, and count the hole's own. They're only a rough guide to a shift, since a hole makes its atom's basin swell, and the border between two atoms of one element moves easily. So a species' gain of Bader electrons overstates what the hole draws from the slab, most of all where its atom is bonded to the surface. A bond here is a distance within about 0.4 Å of the sum of two covalent radii.", "scale": "The calculation gives only differences, so each functional is made to match one measured line of each element, which no shift depends on: N 1s at 405.52 eV in NH3 gas (as given by Jana and Herbert, 2023); O 1s at 539.9 eV in H2O gas (as given by Ozaki et al., 2016); Al 2p3/2 at 72.7 eV from the Fermi level in aluminium (as given by Preobrajenski et al., 2021), with HSE06 made to match r²SCAN on AlCl3 gas instead. ", "known_errors": "Our lab check was on OH, water and small molecules on oxides, half of them on TiO₂. r²SCAN missed 14 measured shifts between two lines of one element in one sample by 0.30 eV on average, or 11% of their mean size (HSE06 by 0.31 eV and PBEsol by 0.29 eV), and by 1.1 at most, and had the right sign in 14 of the 14 of 0.2 eV or more. It missed 4 distances between lines of unlike elements by 0.34 eV on average, or 0.16% (HSE06 by 0.26 eV and PBEsol by 0.53 eV), and by 0.5 at most. That met our own marks. It had no case like this one, with such a species on this sort of substrate, so these values' errors may be larger. The scale of Al is set in a metallic crystal, and carries over to other materials less well. On such scales r²SCAN's binding energies of gases were off from measurements by -0.1 to +0.1 eV for Sn, -1.2 to -0.3 eV for Ti, -1.1 to -0.3 eV for Cr, +0.3 to +0.4 eV for Fe and +0.2 to +0.9 eV for Co (at most 0.3%), and no other element was tested. A distance between such a line and another element's has that error too, and shifts between like compounds should be surer. On the molecules by which we chose the PAW files, r²SCAN's shifts differed on average from those of all-electron PySCF, whose whole core relaxes, by 0.04 eV for N (1%; 8 molecules; 0.02 eV in the final-state part alone), 0.03 eV for O (2%; 8 molecules; 0.05 eV in the final-state part alone) and 0.15 eV for Al (6%; 6 molecules; 0.09 eV in the final-state part alone). In tests on a few insulators and semiconductors, a line moved by 0.03 eV on average and 0.16 at most with the holes twice as far apart, at the same coverage (21 holes, in PBEsol); by 0.03 eV on average and 0.10 at most with a thicker slab (9 holes, in PBEsol); by 0.01 eV on average and 0.08 at most with a finer k-mesh (15 holes, in PBEsol); by 0.03 eV on average and 0.13 at most with a cutoff of 600 eV and exact projectors (9 holes, in r²SCAN). Between our thin slabs of one compound, the distance of the substrate's own lines from each other varies by up to about 0.4 eV (0.7 in SrTiO₃). No shift of a surface species from a free molecule was checked against measurements, and such a one also has the error of the face's vacuum level. The lines are for this coverage, and include the field of the species in the other cells. In three PBEsol tests outside metals, a quarter of the coverage moved a line by 0.14 to 0.37 eV, or 14 to 27% of the species' change to the vacuum level. A line also depends on its structure: bonds 0.02 Å shorter moved one molecule's Hf 4f by 0.22 eV.", "substrate": {"about": "Its own lines are of a hole on one atom near the clean slab's middle, which is only 5 Å under its outermost atoms, moved by their initial-state shifts to the mean of that element's atoms there.", "binding_energy_eV": {"Al 2p3/2": {"r²SCAN": 79.2, "HSE06": 79.16, "PBEsol": 78.93}, "O 1s": {"r²SCAN": 536.03, "HSE06": 535.99, "PBEsol": 536.04}}, "standard_deviation_of_those_atoms'_levels_in_r²SCAN_eV": {"Al": 0.38, "O": 0.44}, "electronic_permittivity_in_the_slab's_middle_in_r²SCAN": 2.8, "change_of_the_vacuum_level_from_the_clean_face's_in_r²SCAN_eV": -0.09}, "lines": [{"line": "N 1s", "atom": "N1", "which_is": "N in NH, bonded to H, and to O of the surface", "atoms_like_it_with_itself": 1, "bond_lengths_ang": {"H": [1.02], "surface O": [1.33]}, "hydrogen_bonds": ["accepted from O, 1.55 Å from the H"], "height_over_the_clean_face's_outermost_heavy_atom_ang": 0.1, "doubt": "Its energy was slow to settle, probably as electrons drifted into a level that the hole pulls down. So every functional's value may include some or all of that transfer, and a measured line may be split, or lie higher. The atom has a moment, so its measured line is split by the hole's spin, and this is only about the mean of those parts.", "binding_energy_eV": {"r²SCAN": 405.27, "HSE06": 405.44, "PBEsol": 405.15}, "shifts": [{"from": "free NH3's N bonded to 3 H", "eV": {"r²SCAN": -0.25, "HSE06": -0.08, "PBEsol": -0.37}, "initial-state_part_in_r²SCAN_eV": 1.85, "final-state_part_in_r²SCAN_eV": -2.1}], "in_r²SCAN": {"bader_charge_without_and_with_the_hole_e": [-0.36, -0.49], "species'_gain_of_bader_electrons_with_the_hole": 0.83, "moment_without_and_with_the_hole_muB": [0.49, 0.25], "correction_for_the_hole's_images_already_included_eV": 2.85}}, {"line": "O 1s", "atom": "O2", "which_is": "surface O bonded to Al, and to N of the species", "atoms_like_it_with_itself": 1, "bond_lengths_ang": {"Al": [1.89], "species N": [1.33]}, "height_over_the_clean_face's_outermost_heavy_atom_ang": -0.5, "binding_energy_eV": {"r²SCAN": 537.69, "HSE06": 537.7, "PBEsol": 537.88}, "shifts": [{"from": "the substrate's own line", "eV": {"r²SCAN": 1.66, "HSE06": 1.71, "PBEsol": 1.84}, "initial-state_part_in_r²SCAN_eV": 1.13, "final-state_part_in_r²SCAN_eV": 0.53}], "in_r²SCAN": {"bader_charge_without_and_with_the_hole_e": [-0.85, -0.48], "moment_without_and_with_the_hole_muB": [0.25, 0.08], "correction_for_the_hole's_images_already_included_eV": 2.91}}], "agreement_of_the_functionals": {"shifts_whose_sign_they_agree_on": 1, "shifts_whose_sign_they_disagree_on": 0, "other_shifts_within_0.1_eV_of_zero_in_one_or_more": 1, "their_mean_span": "0.23 eV, or 24% of the shifts' mean size"}, "clean_face's_top_atoms'_binding_energies_in_r²SCAN_eV": ["O bonded to H and 2 Al, 1.3 Å deep: 537.32", "O bonded to H and 2 Al, 2.4 Å deep: 537.54", "O bonded to H and Al, 0.0 Å deep: 536.31", "O bonded to H and Al, 0.5 Å deep: 537.19", "O bonded to H and 3 Al, 2.9 Å deep: 537.35", "O bonded to 3 Al, 2.8 Å deep: 535.97", "O bonded to 3 Al, 2.8 Å deep: 536.76", "O bonded to 2 Al, 2.5 Å deep: 535.84"], "structure": {"about": "In Å, with z along the outward normal. The atoms with lines are numbered, and the rest of the species and the slab's nearest atoms follow.", "cell_ang": [[10.363, 0.0, 0.0], [-0.074, 10.699, 0.0], [0.0, 0.0, 23.0]], "atoms": ["N1 0.00 0.00 0.00", "O2 -0.65 -1.03 -0.56", "H -0.09 -0.11 1.01", "H 0.37 0.62 -1.37", "Al -0.69 -1.10 -2.45", "H -2.66 -1.26 -1.21", "O 0.33 0.49 -2.39", "O -2.53 -1.41 -2.15", "O -0.04 -2.85 -2.47"]}, "run_times": ["the ground state of a slab in VASP, in PBEsol and then r²SCAN and then HSE06, with its answer to a field (112 atoms): 1,557 s on 16 vCPUs (Intel Xeon).", "a core hole of a slab in VASP, in PBEsol and then r²SCAN and then HSE06, 2 runs (112 atoms): 686 to 853 s each on 16 vCPUs (AMD EPYC, Intel Xeon)."]}